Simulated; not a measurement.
{"formula": "PbTeO3", "space_group": "P4_1", "property": "point defect", "of": {"defect": "interstitial H"}, "method": {"name": "DD-RSH-CAM supercell at one k-point, with the atoms held where r²SCAN left them after a search in PBEsol, and corrected for its size", "program": "VASP 6.6.1, with our DFT code for the band gap and the permittivities, and pydefect 0.10.1 for the correction"}, "notes": ["Charges from +1 to −1 were calculated, in a supercell of 80 atoms whose images lie 10.7 Å apart. There, at one mean-value k-point, away from Γ, VASP relaxed ten defect structures with PBEsol, and then, with r²SCAN, the best at each charge that the defect held. A relaxation stops, often at its first step in the second functional, once it is predicted to gain under 4 meV more in the first or 8 meV in the second, and that gain is counted. One that runs out of steps may have up to 50 meV left. The size correction (after Kumagai and Oba) uses a static permittivity of 22 to 28 by axis.", "VASP then ran DD-RSH-CAM on four of the defect's structures and on the perfect cell, with the atoms held. Those are the states that were stable in r²SCAN or might become so, and the hybrid hasn't tested any other charge. The valence-band top is the perfect cell's highest level, moved by r²SCAN's step from its k-point to the true top, and the gap of 4.6 eV is DD-RSH-CAM's by our DFT code. These values leave out spin–orbit coupling, which narrows the ground state's gap by 0.19 eV. DD-RSH-CAM's share of exact exchange falls from 100% at short range to 20% at long range, which is the inverse of the crystal's electronic permittivity, and is half way between at 0.4 Å.", "Only its likeliest places were calculated, so a lower one may have been missed. Only the nearest neighbours are listed, so longer bonds may be left out.", "In our tests on nine oxides of Zn, Cd or main-group metals, DD-RSH-CAM's gap was always wider than the measured one, by 0.7 eV on average. So this gap may be too wide, and levels may lie nearer one edge or both than is given.", "The remaining notes are on the crystal's structure and ground state.", "The gap in r²SCAN is typically 20 to 30% too narrow, by our tests.", "With spin–orbit coupling a gap in r²SCAN is usually too narrow, so it needn't be nearer the real one than the gap without."], "caution": "Some of these results are doubtful; see the notes after them.", "structure": {"cell": {"a": 5.363, "c": 11.998}, "sites": [["Pb", "4a", 0.2442, 0.2441, 0], ["Te", "4a", 0.2497, 0.2562, 0.4913], ["O", "4a", 0.018, 0.6143, 0.3387], ["O", "4a", 0.0634, 0.8801, 0.9521], ["O", "4a", 0.1215, 0.4773, 0.5976]], "relaxed_in": "r²SCAN", "starting_structure": "a calculated one from the Materials Project"}, "values": {"host_band_gap_eV": 4.59, "stable_charges": null, "transition_levels": [{"charges": "+1/-1", "above_valence_band_eV": null, "below_conduction_band_eV": null}]}, "ground_state": {"method": "r²SCAN", "program": "our DFT code", "energy_above_hull_meV_per_atom": 0, "magnetic_order": "none"}, "notes_on_the_results": {"notes": ["As the Fermi level rises through the gap, the defect's charge seems to go from +1 to −1. (+1/−1) isn't settled: at a charge of 0, the study in r²SCAN, with self-interaction taken out, traps its electron, and the hybrid binds it less than that study does, and by under 0.6 eV if at all, on a structure from that study. Whatever that state's energy, the charges +1 and −1 cross 3.79 eV above the valence-band top and 0.80 eV below the conduction-band bottom, so the donor level is at least that deep. The charge of −1 may not be stable at all, since the state at a charge of 0 may lie lower.", "Counting from the valence-band top, the study from r²SCAN's energies, in HSE06's gap of 3.8 eV, has (+1/0) at 2.96 eV; (0/−1) unsettled at 3.20 eV. That puts (+1/0) 0.86 eV below HSE06's conduction-band bottom. That study's energy at a charge of 0 isn't plain r²SCAN's, whose self-interaction tends to spread a carrier. The trapped electron's energy is taken from its orbital, as calculated in the same structure without that carrier. Not all of that study's levels are settled.", "At a charge of +1, it has 1 O at 1.00 Å. At a charge of −1, it has 1 Te at 1.91 Å and 1 Pb at 2.28 Å.", "With self-interaction taken out, the study in r²SCAN traps an electron 0.86 eV from the conduction-band bottom, at a charge of 0. Methods can differ by half an eV or more on such a carrier, even on one structure.", "These further numbers aren't settled. A state at a charge of 0 isn't counted, since a carrier is bound less than in r²SCAN with its self-interaction taken out. If it is counted, then by DD-RSH-CAM's own states, at +1, 0 and −1, the metastable (+1/0) lies 0.51 eV below the conduction-band bottom."], "on_the_method": {"known_error": "This sort of defect wasn't checked systematically, but donors' levels deeper than 0.1 eV were 0.4 eV from measured ones on average, and anion vacancies' 0.2 eV."}}, "run_times": {"this_property": ["Our DFT code, r²SCAN DFPT permittivity and Born charges with their ground state (20 atoms, 36 k-points, further k-points of its own for the field's response): 1.7 min on 4 vCPUs (Intel Xeon Platinum 8259CL).", "Our DFT code, RPA@r²SCAN dielectric matrix at one q-point with its ground state (20 atoms, 2 k-points, 1,440 empty bands, 150 eV screening cutoff): 54 s on 16 vCPUs (Intel Xeon).", "Our DFT code, DD-RSH-CAM single point (20 atoms, 16 k-points): 61 s on 16 vCPUs (AMD EPYC).", "Our DFT code, DD-RSH-CAM's screened stand-in single point with band energies (20 atoms, 16 k-points, bands at 3 k-points): 1.7 min on 16 vCPUs (Intel Xeon).", "Our DFT code, r²SCAN single point (20 atoms, 36 k-points): 16 s on 4 vCPUs (Intel Xeon 6975P-C).", "Our DFT code, HSE06 single point with band energies (20 atoms, 16 k-points, bands at 3 k-points): 86 s on 16 vCPUs (Intel Xeon).", "Our DFT code, r²SCAN single point with band energies (20 atoms, 64 k-points, bands at 4 k-points): 12 s on 4 vCPUs (AMD EPYC 9R45).", "Our DFT code, r²SCAN DFPT Γ-point phonons, permittivity and Born charges with their ground state (20 atoms, 36 k-points, further k-points of its own for the field's response): 4.5 min on 4 vCPUs (Intel Xeon Platinum 8375C).", "pydefect, finite-size charge corrections, 21 runs: 2 to 5 s each on 4 vCPUs (AMD EPYC), summing to 61 s.", "Its runs, timed or not, include those on the perfect crystal, and the semilocal search for the defect's structures."]}}